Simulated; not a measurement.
{"material": "amorphous Fe₆₇Co₁₈Nb₈B₇", "nominal_atomic_percent": {"B": 7.0, "Co": 18.0, "Fe": 67.0, "Nb": 8.0}, "how_its_cells_were_made": "The learned potential PET-OMat-S 1.0 cooled 4 melts of about 100 atoms (starting temperature 2600 to 3300 K) at 71 to 90 K/ps, with its pressure corrected to DFT's, to 45% of their starting temperature, and then to 300 K in a few ps. VASP, in r²SCAN at one k-point, with collinear spin from a ferromagnetic start, then relaxed each glass's atoms and volume at 0 K. So fast a quench leaves more disorder than a real glass has, and the composition may really crystallise or unmix.", "cell": "Number 2 of 4. One cell's values scatter about the glass's.", "atoms_in_the_cell": {"B": 7, "Co": 19, "Fe": 69, "Nb": 8}, "structure": {"method": "A learned potential's quench, relaxed in r²SCAN by VASP.", "cubic_cell_side_angstrom": 10.688, "positions_angstrom": {"B": [[8.56, 0.16, 2.79], [9.17, 7.29, 0.96], [6.33, 8.49, 2.67], [1.58, 7.33, 10.58], [5.98, 2.04, 3.75], [3.04, 0.21, 7.54], [1.89, 8.17, 5.93]], "Co": [[4.85, 5.58, 5.78], [5.39, 9.72, 5.3], [5.81, 9.43, 0.92], [0.36, 5.89, 0.86], [7.33, 7.75, 0.08], [8.63, 5.46, 0.03], [5.52, 7.53, 4.27], [2.58, 4.81, 4.69], [0.96, 6.55, 5.03], [1.64, 9.56, 7.38], [6.07, 3.94, 3.08], [4.25, 0.98, 3.89], [0.25, 8.35, 1.24], [6.06, 5.54, 10.2], [9.75, 0.38, 1.18], [6.96, 5.3, 7.08], [6.25, 1.23, 8.2], [3.54, 0.44, 1.42], [6.52, 7.8, 6.8]], "Fe": [[4.75, 4.46, 1.09], [0.53, 7.31, 7.46], [0.78, 9.14, 9.58], [0.65, 0.21, 5.21], [10.18, 2.26, 5.63], [3.6, 6.38, 10.47], [2.45, 0.23, 9.57], [9.31, 6.49, 5.91], [5.18, 8.07, 9.58], [3.99, 4.21, 9.36], [10.4, 8.69, 5.54], [5.05, 7.19, 1.47], [2.78, 7.96, 8.78], [4.15, 8.03, 6.65], [7.15, 5.94, 4.86], [6.98, 9.63, 9.12], [6.47, 10.64, 3.13], [4.76, 6.08, 8.12], [1.97, 2.49, 4.89], [1.79, 2.93, 9.15], [2.93, 10.05, 5.42], [1.78, 5.61, 9.03], [10.6, 4.4, 4.5], [1.97, 0.63, 3.25], [8.79, 0.43, 4.88], [10.16, 7.14, 9.76], [3.23, 7.26, 4.61], [7.9, 2.11, 2.87], [6.85, 3.43, 5.3], [1.53, 1.55, 7.17], [3.53, 2.35, 0.16], [4.51, 5.52, 3.38], [5.47, 1.88, 1.7], [8.43, 4.23, 3.75], [3.92, 1.85, 8.52], [8.31, 0.99, 9.28], [1.17, 2.21, 1.03], [8.84, 4.15, 6.31], [4.03, 1.42, 6.23], [9.54, 5.57, 8.16], [3.38, 2.94, 2.57], [9.15, 2.49, 0.27], [7.48, 6.76, 8.76], [5.55, 3.41, 7.35], [8.09, 1.87, 6.87], [10.24, 9.79, 3.25], [7.5, 10.05, 6.79], [10.58, 4.17, 9.97], [5.84, 2.67, 10.07], [1.52, 8.7, 3.72], [9.77, 4.21, 1.83], [8.99, 8.33, 7.79], [10.36, 1.83, 3.14], [4.96, 0.24, 10.14], [9.13, 9.39, 10.29], [0.18, 1.04, 9.78], [2.62, 6.23, 6.82], [3.19, 3.8, 7.03], [4.92, 10.04, 7.68], [3.11, 8.76, 0.46], [4.48, 3.29, 4.84], [7.36, 0.58, 0.79], [1.33, 4.22, 2.73], [6.29, 1.13, 5.53], [1.33, 10.39, 1.13], [2.21, 4.41, 0.51], [7.27, 3.75, 1.09], [8.32, 8.95, 1.97], [10.02, 2.64, 8.16]], "Nb": [[7.81, 3.8, 8.95], [2.33, 6.67, 2.19], [0.75, 4.4, 6.87], [7.89, 8.58, 4.51], [9.94, 6.8, 3.19], [7.27, 6.3, 2.24], [4.04, 9.25, 2.96], [9.99, 0.01, 7.47]]}}, "density": {"method": "The volume that VASP's r²SCAN gave after the learned potential's quench.", "known_error": "Against 31 measured amorphous metals it was 3% high on average, and its root-mean-square error in a change was 9%.", "g_per_cm3": 7.88}}